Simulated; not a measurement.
{"step": "O3* → O2* + O*", "covered_by": "Cl*, 6 in the cell, or 5.9 a nm²", "face": "Ru(0001)", "about": "Part of a network of reactions for the thermal atomic layer deposition of Ru on itself. The slab was cut from the crystal at rev-vdW-DF2's lattice (a = 2.711, c = 4.276 Å), and is 6.4 Å thick, with its lowest 50% of atoms held. In rev-vdW-DF2's tests of this slab with Cl, CO and an adatom, a finer k-mesh than the energies' moved an energy of adsorption by up to 0.01 eV (0.5%), a wider cell (where the site was the same) by 0.01 eV (0.6%), and more held layers by 0.07 eV (3.3%), where the percentages are of those energies' mean size.", "method": "Plane-wave PAW DFT in our DFT code. rev-vdW-DF2 made the structures and vibrations, from starts that learned potentials proposed, and r²SCAN+rVV10, optB88-vdW and RPBE are single points on those structures. optB88-vdW is close kin to rev-vdW-DF2, so their agreement shows little. RPBE has no dispersion, so it binds large fragments too weakly, to the slab and to each other. A star marks what is adsorbed. Energies are electronic, with no zero-point energy unless they say so. PET-MAD ran with D3 dispersion. The slab is Ru64, with its lowest 32 atoms held, in a cell of 1.02 nm² by 22.5 Å, with a dipole correction. Its k-mesh is 2×2 shifted for structures and 3×3 shifted for energies, which are extrapolated from a Gaussian smearing of 0.2 eV. Each energy had a search for lower electronic states. rev-vdW-DF2's also tested for a magnet, and the other methods have spin only where it found one. In a bond or a structure the slab's atoms are marked (s) and the layer's (l), and z is from the slab's highest atom under the layer alone. Atoms count as bonded within 1.22 times the sum of their covalent radii plus 0.1 Å, and hollows of different stacking aren't told apart. Wavenumbers are with the slab held still, so by the reduced mass the stretch of a bond to one of its atoms is too low, by up to about half where that atom is much the lighter. The layer is held still too, so the stretch of a heavy atom's bond to one of its light atoms can be several times too low. The layer's copies are spectators, and whatever the equation names is added to them. Every structure has that same count, which stay whole on the slab but are arranged anew, and its energy is taken against the layer alone, as its own search arranged it, which needn't be the lowest way. What is added can squeeze the spectators into the rest of a small cell, which can cost more than on a wide face at this coverage. Only a metal atom that is added, bare or in a complex, may bond to spectators, and not if one of its ligands is their like. Any other bond to one counts as another species, and so as another step. Whether such a layer would form, or last at a process's temperature, isn't tested here. Each reactant and product is at its lowest found, in a cell of its own with the whole layer. But O3* was sought by landing the free molecule, so a lower form may lie behind a barrier. A path may pass through such a form, and the values still count from the given one.", "the_layer_alone_in_rev-vdW-DF2": {"copies_by_their_bonds": {"Cl to 3 Ru": 4, "Cl to 2 Ru": 2}}, "search": "The learned potential PET-MAD began 18 scans and 40 guesses with the bonds half made, tried tops in 32 further arrangements of the spectators, and refined the lowest. DFT tried 3 of its lowest paths, and a lower one may exist. Moves between sites, of the spectators too, are taken to be faster than the step.", "known_errors": ["Against 15 barriers of small molecules on Ru, Rh, Ir and NiAl, derived from measurements (three are those of functionals that match molecular beams, one of them RPBE), the mean absolute error was 0.41 eV (46% of the mean size) in rev-vdW-DF2, 0.50 (55%) in r²SCAN+rVV10, 0.35 (39%) in optB88-vdW and 0.16 (18%) in RPBE. On average rev-vdW-DF2 put the 7 from the gas 0.56 eV (77%) too low, the 5 splittings on the surface 0.29 eV (31%) too low and the 3 recombinations 0.28 eV (22%) too high. In rev-vdW-DF2, 29 differences between them of over 0.2 eV (0.87 on average) were 58% off, and 86% had the right sign. So rev-vdW-DF2 missed our pass mark (0.2 eV and 25%, with differences under 50% off and 85% right in sign). RPBE met it. Trends between faces are barely tested. No measured case had a halogen, a precursor or a large ligand, or was on Mo or a silicide.", "That check is of clean faces. Among spectators only two values were checked, water's binding among O on Ru and CO's barrier to burning among O on Rh (with 0.44 of a layer, against the measured 0.5), and the mean absolute error was 0.18 eV (20% of the mean size) in rev-vdW-DF2, 0.33 (37%) in r²SCAN+rVV10, 0.18 (21%) in optB88-vdW and 0.27 (30%) in RPBE. These are too few for a pass.", "A lower arrangement may exist. A fragment that is no step's reactant has seldom had such a start.", "Of 161 random states and tops on covered faces, a search twice as long from another seed found one lower by over 0.1 eV for 29 (18%), by 1.12 eV at most, and only a higher one for 25. It found one for 1 of the 2 that had none.", "In 14 random cases with no spin in the narrower cells, VASP's r²SCAN+rVV10 gave the saddles' heights over their two ends within 0.008 eV of this program's on average (1.0% of their mean size), and 0.04 eV at worst."], "outcome": "On the lowest proposed path DFT found no saddle, and its start relaxed straight to the products. The top is no stationary point: DFT relaxed it with its reacting coordinates held where PET-MAD's path was highest, and with springs on any other bond within the adsorbate that was about to part.", "top_above_the_reactants_eV": {"covered": {"rev-vdW-DF2": -0.07, "r²SCAN+rVV10": -0.07, "optB88-vdW": -0.1, "RPBE": -0.01, "range": "0.09 eV, of values near zero (0.03 eV without RPBE)"}}, "top_above_the_free_molecule_eV": {"covered": {"rev-vdW-DF2": -2.91, "r²SCAN+rVV10": -3.15, "optB88-vdW": -3.08, "RPBE": -1.88, "range": "1.27 eV, 46% of their mean size (0.24 eV without RPBE)", "signs": "agree"}}, "top_above_the_products_eV": {"covered": {"rev-vdW-DF2": 2.76, "r²SCAN+rVV10": 3.01, "optB88-vdW": 2.78, "RPBE": 2.59, "range": "0.42 eV, 15% of their mean size (0.25 eV without RPBE)"}}, "reaction_energy_eV": {"covered": {"rev-vdW-DF2": -2.83, "r²SCAN+rVV10": -3.07, "optB88-vdW": -2.88, "RPBE": -2.6, "range": "0.47 eV, 17% of their mean size (0.24 eV without RPBE)", "signs": "agree"}}, "entrance": "PET-MAD pressed the molecule through the layer onto the slab and lifted it off in several ways, and DFT relaxed only the highest point of the lowest one or two, with the height of its centre held and springs that keep its bonds from stretching far, which can raise it. A point whose layer then moved by over 0.8 Å is passed over, so the easiest way in may be lower. It lay 2.7 Å from the slab, and at -0.58 eV against the free molecule in rev-vdW-DF2. So no clear barrier over the gas was seen, but the potential may hide one further in. The layer moved by up to 0.5 Å in that relaxation, so a point further in may lie higher.", "rates": {"about": "By transition-state theory, at kT/h over the highest in free energy of the top and the two sides, with no tunnelling, diffusion or count of equivalent paths. Where two fragments meet, a constant is per site, and is to be multiplied by both coverages. The adsorbate's atoms vibrate harmonically on a rigid slab, with imaginary modes and those under 50 cm⁻¹ raised to that, which understates the entropy of what is loosely bound. They leave out the layer's own vibrations and the entropy of its arrangements.", "°C": [200, 300, 400], "forward": {"rev-vdW-DF2_zero_point_change_to_the_top_eV": -0.01, "rev-vdW-DF2_prefactor_over_the_top_at_300_°C_per_s": "2.0e+12", "log10_rate_constant_per_s": {"rev-vdW-DF2": [13.0, 13.0, 12.9], "r²SCAN+rVV10": [13.0, 13.0, 12.9], "optB88-vdW": [13.0, 13.1, 13.1], "RPBE": [12.5, 12.5, 12.5], "range": [0.5, 0.6, 0.6], "range_without_RPBE": [0.0, 0.1, 0.2]}}, "backward": {"rev-vdW-DF2_zero_point_change_to_the_top_eV": -0.03, "rev-vdW-DF2_prefactor_over_the_top_at_300_°C_per_s": "2.5e+13", "log10_rate_constant_per_s": {"rev-vdW-DF2": [-15.8, -10.6, -7.0], "r²SCAN+rVV10": [-18.4, -12.8, -8.8], "optB88-vdW": [-16.4, -10.9, -7.1], "RPBE": [-13.9, -9.1, -5.7], "range": [4.5, 3.7, 3.1], "range_without_RPBE": [2.6, 2.2, 1.8]}}, "from_the_gas": {"about": "Of an ideal gas that is trapped at every collision, and then either leaves or takes this step, on 15 sites a nm². It assumes a free way to where the path begins, which may be a ready hole in the layer, so the real chance may be orders of magnitude lower.", "collisions_per_site_and_s_at_10_Pa": [12000.0, 11000.0, 9800.0], "log10_chance_per_collision_if_the_way_in_is_free": {"rev-vdW-DF2": [0.0, 0.0, 0.0], "r²SCAN+rVV10": [0.0, 0.0, 0.0], "optB88-vdW": [0.0, 0.0, 0.0], "RPBE": [0.0, 0.0, 0.0], "range": [0.0, 0.0, 0.0], "range_without_RPBE": [0.0, 0.0, 0.0]}}}, "in_rev-vdW-DF2": {"apart": {"O3*": "O to 1 Ru (×2)", "O*": "O to 3 Ru", "O2*": "O to 1 Ru; O to 2 Ru"}, "along_the_path": {"top": {"eV_against_the_top_on_the_structures_mesh": 0.0, "parting_O1–O2_Å": 1.56, "bonded": "O to 2 Ru; O to 1 Ru"}, "after": {"eV_against_the_top_on_the_structures_mesh": -1.92, "parting_O1–O2_Å": 2.78, "bonded": "O to 3 Ru; O to 2 Ru; O to 1 Ru"}}, "at_the_top": {"bonds_to_the_slab_Å": {"O1–Ru(s)": [2.04, 2.1], "O3–Ru(s)": [1.97]}, "own_bonds_Å": {"O1–O2": 1.56, "O2–O3": 1.36}, "bader_charge_e": -0.94, "bader_charges_e": {"O1": -0.53, "O2": -0.01, "O3": -0.39}, "work_function_eV": {"the_layer_alone": 5.26, "with_it": 5.66}, "wavenumbers_cm-1": "299i 122 143 162 330 379 422 570 842", "to_the_nearest_spectators_Å": ["O1–Cl(l) 3.13", "O3–Cl(l) 3.23", "O1–Cl(l) 3.30"], "structure_Å": "O1 0.00 0.00 1.65; O2 -0.14 1.20 2.63; O3 0.19 2.36 2.00; Ru(s) -1.17 0.13 -0.01; Ru(s) 1.50 0.15 0.18; Ru(s) 0.12 2.51 0.03; Cl(l) 3.09 0.20 2.08; Cl(l) 2.90 4.10 1.91; Cl(l) -3.11 -1.05 2.04"}}, "notes": ["Where a top lies below the reactants or the products, the barrier is only the rise to the higher of those."], "doubts": ["Some of these results are doubtful; see the notes after them."], "notes_on_the_results": {"doubts": ["In rev-vdW-DF2 4 of 5 starts of O3* didn't stay as they were. The lowest of those became O2* + O*, 2.03 eV below the given state, which may be short-lived.", "On PET-MAD 34 of 56 starts of O3* broke up, so it may split where it reaches the slab, as most of those starts put it in a ready hole in the layer. Its state is only the lowest that stayed whole.", "Another path has a saddle in rev-vdW-DF2, at +0.16 eV from this top."]}, "run_times": ["a search for a fragment's layers with the learned potential PET-MAD (77 atoms): 969 s on 16 vCPUs (AMD EPYC).", "anneals by molecular dynamics, and relaxations with a learned potential, and not DFT (70 atoms): 92 s on one shared H100.", "relaxations with a learned potential, and not DFT (70 atoms): 1 s on one shared H100.", "rev-vdW-DF2 relaxation of a slab in our DFT code, 4 runs (70 atoms): 33 to 39 s each on 16 vCPUs (AMD EPYC).", "rev-vdW-DF2 single point on a slab in our DFT code, with a search for lower electronic states, 3 runs (70 to 73 atoms): 41 to 235 s each on 16 vCPUs (AMD EPYC, Intel Xeon).", "a search for a fragment's poses with the learned potential PET-MAD (67 atoms): 125 s on 16 vCPUs (AMD EPYC).", "a search for a fragment's poses among spectators with the learned potential PET-MAD (73 atoms): 687 s on 16 vCPUs (AMD EPYC).", "a search for a step's saddles with the learned potential PET-MAD (73 atoms): 1,121 s on 16 vCPUs (Intel Xeon).", "rev-vdW-DF2 search for a saddle and its ends in our DFT code, with the learned potential PET-MAD choosing the steps (73 atoms): 2,528 s on 16 vCPUs (Intel Xeon).", "r²SCAN+rVV10 single point on a slab in our DFT code, with a search for lower electronic states, 2 runs (70 to 73 atoms): 159 to 321 s each on 16 vCPUs (Intel Xeon).", "optB88-vdW single point on a slab in our DFT code, with a search for lower electronic states, 2 runs (70 to 73 atoms): 43 to 61 s each on 16 vCPUs (AMD EPYC).", "RPBE single point on a slab in our DFT code, with a search for lower electronic states, 2 runs (70 to 73 atoms): 26 to 90 s each on 16 vCPUs (AMD EPYC, Intel Xeon).", "rev-vdW-DF2 force constants of an adsorbate by finite differences in our DFT code (73 atoms): 294 s on 16 vCPUs (AMD EPYC)."]}